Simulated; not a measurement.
{"formula": "SrAlSn3", "space_group": "C2/m", "property": "Mössbauer parameters", "of": {"nucleus": "119Sn"}, "method": {"name": "r²SCAN", "program": "dft", "known_error": "In our tests its isomer shifts missed 27 measured ones by 0.12 mm/s on average, and its splittings were typically a quarter off, and too large for tin(II)."}, "notes": ["The parameters are for atoms at rest. Velocities are for the γ ray of 23.87 keV. The splitting has the sign of eQVzz, for the excited level's tabulated quadrupole moment Q of −132 mb (Stone, IAEA, INDC(NDS)-0833, 2021). A site's number counts its element's sites in the structure's order.", "The isomer shift is against CaSnO₃ or SnO₂, from the density at the nucleus by a straight line that is fitted to the measured shifts of 27 sites. How well it ranks similar crystals hasn't been tested.", "Spin–orbit coupling is left out, which can move the gradients at and beside Sn. In our tests it moved some heavy elements' by next to nothing, and Bi's in Bi₂Se₃ by over half.", "The remaining notes are on the crystal's structure and ground state.", "r²SCAN puts grey tin, the reference for Sn, about 0.1 eV per atom too far below white tin, the metal (against the real difference in Mehl et al., arXiv:2010.07168). So a metal's formation energy can be about 0.1 eV too high for each Sn atom, as our fit to measured intermetallics also finds, with a wide scatter. That changes its energy above the hull only where elemental Sn is a competing phase."], "values": {"sites": {"Sn1": {"isomer_shift_mm_per_s": 2.19, "quadrupole_splitting_mm_per_s": -0.53, "Vzz_1e21_V_per_m2": 6.16, "asymmetry": 0.49, "Vzz_axis": "along b"}, "Sn2": {"isomer_shift_mm_per_s": 2.54, "quadrupole_splitting_mm_per_s": 1.31, "Vzz_1e21_V_per_m2": -15.8, "asymmetry": 0.16, "Vzz_axis": "at 50° to its shortest bond (to Sn)"}, "Sn3": {"isomer_shift_mm_per_s": 2.39, "quadrupole_splitting_mm_per_s": -0.81, "Vzz_1e21_V_per_m2": 9.55, "asymmetry": 0.39, "Vzz_axis": "along b"}}, "mean_isomer_shift_mm_per_s": 2.37}, "structure": {"cell": {"a": 16.898, "b": 5.325, "c": 6.727, "beta": 111.55}, "sites": [["Sr", "4i", 0.1481, 0, 0.2688], ["Al", "4i", 0.4927, 0, 0.1903], ["Sn", "4i", 0.0514, 0, 0.7283], ["Sn", "4i", 0.2354, 0, 0.8446], ["Sn", "4i", 0.3695, 0, 0.4019]], "relaxed_in": "r²SCAN", "starting_structure": "a calculated one from the Alexandria database"}, "ground_state": {"method": "r²SCAN", "program": "dft", "energy_above_hull_meV_per_atom": 134, "magnetic_order": "none"}, "notes_on_the_results": {"notes": ["By Löwdin's projections, Sn1's valence shell holds 1.37 s and 2.62 p electrons, of which the p orbital along the axis of Vzz holds 0.82 electrons, and the two across it 0.90 each on average; Sn2's valence shell holds 1.53 s and 2.53 p electrons, of which the p orbital along the axis of Vzz holds 0.99 electrons, and the two across it 0.77 each on average; Sn3's valence shell holds 1.46 s and 2.52 p electrons, of which the p orbital along the axis of Vzz holds 0.77 electrons, and the two across it 0.88 each on average. These counts move charge from anions to cations, so they compare only between sites with like neighbours, and to about 0.03 electron. In our tests such counts followed large changes of a gradient, but not always those of about 10%. In a few test crystals an s electron was worth about +3.6 mm/s of shift, and a p electron −0.4."]}, "run_times": {"this_property": ["r²SCAN single point with electric field gradients, 2 runs (10 atoms): 32 s (768 k-points) and 54 s (1,500 k-points) on 16 vCPUs (Intel Xeon).", "r²SCAN single point (10 atoms, 320 k-points): 15 s on 16 vCPUs (Intel Xeon).", "Together these used 27 vCPU-minutes."]}}